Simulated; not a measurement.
{"formula": "AgMnO4", "space_group": "P2_1/c", "property": "refractive index and optical absorption", "method": {"name": "r²SCAN by independent particles, moved to HSE06's gap, without excitons, local fields, phonons or spin–orbit coupling", "program": "dft", "known_error": "In our tests on 54 crystals with direct gaps over 1.2 eV, it missed the refractive index measured below the gap by 3% on average, while Abbe numbers were about a quarter too high, and absorption near the edge was often only half the measured."}, "notes": ["The onsets share the error of HSE06's gap. In our tests on eight compounds of Cr, Fe, Co or Ni without moments, HSE06's gap was always wider than the measured one, by 0.5 to 2.3 eV, about as much as it lay above plain r²SCAN's.", "Coordinates of k are in the reciprocal axes of the conventional cell.", "The remaining notes are on the crystal's structure and ground state.", "r²SCAN puts Cu's and Ag's filled d levels too high, so such a compound's gap is typically 0.8 to 1.5 eV too narrow, and can close."], "structure": {"cell": {"a": 5.568, "b": 8.269, "c": 8.687, "beta": 126.11}, "sites": [["Ag", "4e", 0.0986, 0.0395, 0.343], ["Mn", "4e", 0.3915, 0.6884, 0.6532], ["O", "4e", 0.1973, 0.646, 0.0892], ["O", "4e", 0.23, 0.5612, 0.4826], ["O", "4e", 0.2818, 0.2264, 0.788], ["O", "4e", 0.4212, 0.6152, 0.8369]], "relaxed_in": "r²SCAN", "starting_structure": "a measured one from the Crystallography Open Database"}, "values": {"refractive_index_at_long_wavelengths": 2.99, "electronic_permittivity": 8.92, "refractive_index_at_589_nm": 3.54, "refractive_index_at_589_nm_by_polarisation": {"along b": 3.26, "perpendicular to the bc plane": 3.09, "along c": 4.19}, "birefringence_at_long_wavelengths": 0.298, "birefringence_at_589_nm": 1.102, "abbe_number": null, "onset_of_direct_absorption_at_1_per_μm_eV": 1.48, "onset_above_band_gap_eV": 0.04, "onset_of_direct_absorption_at_10_per_μm_eV": 1.77, "direct_absorption_at_589_nm_per_μm": 44, "efficiency_of_an_ideal_solar_cell_0.5_μm_thick_by_direct_absorption_percent": 31.1}, "ground_state": {"method": "r²SCAN", "program": "dft", "energy_above_hull_meV_per_atom": 75, "magnetic_order": "none"}, "notes_on_the_results": {"notes": ["Every transition is moved up by 0.71 eV, which makes the least direct gap 1.47 eV, as in HSE06. The band gap in HSE06 is 1.44 eV, and without phonons nothing is absorbed between the two.", "The transition across r²SCAN's least direct gap, at the zone-boundary point k = (0.5, 0, 0), is weak: its Kane energy 2|p|²/m is 0.05 eV, as a mean over polarisations. No transition at that point up to 3.0 eV higher has a mean Kane energy of 1 eV.", "Some polarisation reaches 1 per μm at 1.47 eV, and at 1.58 eV all of them do, a spread of 0.11 eV. The first polarisation lies at 7° from a and the last perpendicular to the ab plane, 85° apart.", "Up to 8 eV, the mean ε₂, smoothed, has peaks of 13 at 2.1 eV and 7.3 at 4.8 eV.", "Light of 589 nm lies above the direct gap, so the index there is the real part of a complex one, which we haven't tested and which can change fast with the wavelength. The mean index doesn't rise from 656 nm to 486, where it is 4.15 and 2.56, so it has no Abbe number.", "Sunlight (AM1.5G) offers 31.3 mA/cm² above the band gap of 1.44 eV, of which a film 500 nm thick on a mirror, with no reflection at its front, absorbs 29.7. With only the radiative loss of a perfect absorber with that gap, a film's efficiency would be 31.1%."]}, "run_times": {"this_property": ["HSE06 single point with band energies (24 atoms, 54 k-points, bands at 2 k-points): 65 s on 16 vCPUs (AMD EPYC).", "r²SCAN single point with independent-particle optics, 2 runs (24 atoms, 120 k-points): 21 s (1 k-point for the optics, 51 empty bands) and 6.2 min (91 empty bands) on 16 vCPUs (AMD EPYC).", "Together these used 2.0 vCPU-hours."]}}